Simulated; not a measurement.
{"step": "Ti(NH2)I4* → Ti(HI)(NH)I3*", "face": "TiN(100)", "about": "Part of a network of reactions for the thermal atomic layer deposition of TiN on itself. The slab was cut from the crystal at rev-vdW-DF2's lattice (a = 4.230 Å), and is 6.4 Å thick, with its lowest 50% of atoms held and N and Ti outermost. In rev-vdW-DF2 it had the lowest surface energy of 6 endings with the film's own formula, of 6 low-index faces that aren't polar, each in its smallest cell. In rev-vdW-DF2's tests of this slab with Cl, CO and an adatom, a finer k-mesh than the energies' moved an energy of adsorption by up to 0.03 eV (1.4%), a wider cell (where the site was the same) by 0.010 eV (0.5%), and more held layers by 0.12 eV (6.2%), where the percentages are of those energies' mean size. Its low work function can bring the program's warning of density in the vacuum, but 7.5 Å more vacuum moved the energies of NH₃, NH₂ and Br by under 0.001 eV (0.1% of their binding). Vibrations are taken on a rigid slab, so by the reduced mass the stretch of a bond to one of its N, other than H's, can be a quarter or more too low.", "method": "Plane-wave PAW DFT in our DFT code. rev-vdW-DF2 made the structures and vibrations, from starts that learned potentials proposed, and r²SCAN+rVV10, optB88-vdW and RPBE are single points on those structures. optB88-vdW is close kin to rev-vdW-DF2, so their agreement shows little, and RPBE has no dispersion, so it binds large fragments too weakly. A star marks what is adsorbed. Each fragment is alone in its cell on a clean face, where a film that grows is crowded and rough. Energies are electronic, with no zero-point energy unless they say so. The slab is Ti48N48, with its lowest 48 atoms held, in a cell of 1.07 nm² by 25 Å, with a dipole correction. Its k-mesh is 2×2 shifted for structures and 3×3 for energies, which are extrapolated from a Gaussian smearing of 0.2 eV. Each energy had a search for lower electronic states. rev-vdW-DF2's also tested for a magnet, and the other methods have spin only where it found one. Wavenumbers are with the slab held still, so by the reduced mass the stretch of a bond to one of its atoms is too low, by up to about half where that atom is much the lighter. Reactants and products are each at their lowest found, and apart, from runs that aren't among those timed here. Atoms count as bonded within 1.22 times the sum of their covalent radii plus 0.1 Å, and hollows of different stacking aren't told apart.", "search": "The learned potential PET-MAD began 36 scans and 80 guesses with the bonds half made, and refined the lowest, which it also tried at 24 other places. Another learned potential climbed from 32 copies of the lowest tops. DFT tried 1 of the lowest paths, and a lower one may exist. Moves between sites and conformers are taken to be faster than the step. One calculator jumped between all these structures, which is the likely cause of any warning on its trajectory's energy.", "known_errors": ["Against 15 barriers of small molecules on Ru, Rh, Ir and NiAl, derived from measurements (three are those of functionals that match molecular beams, one of them RPBE), the mean absolute error was 0.41 eV (46% of the mean size) in rev-vdW-DF2, 0.50 (55%) in r²SCAN+rVV10, 0.35 (39%) in optB88-vdW and 0.16 (18%) in RPBE. On average rev-vdW-DF2 put the 7 from the gas 0.56 eV (77%) too low, the 5 splittings on the surface 0.29 eV (31%) too low and the 3 recombinations 0.28 eV (22%) too high. In rev-vdW-DF2, 29 differences between them of over 0.2 eV (0.87 on average) were 58% off, and 86% had the right sign. So rev-vdW-DF2 missed our pass mark (0.2 eV and 25%, with differences under 50% off and 85% right in sign). RPBE met it. Trends between faces are barely tested. No measured case had a halogen, a precursor or a large ligand, or was on Mo or a silicide.", "In all 26 whole reactions that were checked against tabulated enthalpies (of metal halides, carbonyls and RuO₄), all four methods put the way from the gaseous precursor to the film too far uphill, by a mean 1.6 to 1.9 eV a molecule (47% to 57% of the mean size). Their spread doesn't show this error, and how it's shared among the steps is unknown.", "A random 162 steps were searched again on PET-MAD alone, about three times as hard and from another seed. In rev-vdW-DF2 its top was over 0.1 eV lower (about 14% of a typical barrier) in 24, and that much higher in 11. Only 10 of the lower ones were converged saddles that lead to the products, and those were at most 0.5 eV lower.", "As a test of the program alone, VASP made r²SCAN+rVV10 single points on the same structures for 1099 steps of smaller fragments without spin. Its barriers differed from our DFT code's by a mean 0.004 eV (0.6% of their mean size), and by at most 0.03."], "outcome": "The top is a saddle that was converged on DFT's forces, with a negative curvature along its mode. DFT relaxations from its two sides gave the structures before and after it. Those could stop at 0.05 eV/Å, so either may be a shelf and no true minimum.", "top_above_the_reactants_eV": {"rev-vdW-DF2": 1.19, "r²SCAN+rVV10": 1.3, "optB88-vdW": 1.22, "RPBE": 1.17, "range": "0.13 eV, 11% of their mean size (0.11 eV without RPBE)"}, "reaction_energy_eV": {"rev-vdW-DF2": 1.01, "r²SCAN+rVV10": 1.11, "optB88-vdW": 1.01, "RPBE": 0.91, "range": "0.20 eV, 20% of their mean size (0.10 eV without RPBE)", "signs": "agree"}, "rates": {"about": "By transition-state theory, at kT/h over the highest in free energy of the top and the two sides, with no tunnelling, diffusion or count of equivalent paths. Where two fragments meet, a constant is per site, and is to be multiplied by both coverages. The adsorbate's atoms vibrate harmonically on a rigid slab, with imaginary modes and those under 50 cm⁻¹ raised to that, which understates the entropy of what is loosely bound.", "°C": [200, 300, 400], "forward": {"rev-vdW-DF2_zero_point_change_to_the_top_eV": -0.19, "rev-vdW-DF2_prefactor_over_the_top_at_300_°C_per_s": "5.2e+12", "log10_rate_constant_per_s": {"rev-vdW-DF2": [2.0, 3.9, 5.3], "r²SCAN+rVV10": [0.9, 3.0, 4.5], "optB88-vdW": [1.7, 3.6, 5.0], "RPBE": [2.3, 4.1, 5.5], "range": [1.4, 1.1, 1.0], "range_without_RPBE": [1.1, 0.9, 0.8]}}, "backward": {"rev-vdW-DF2_zero_point_change_to_the_top_eV": -0.03, "rev-vdW-DF2_prefactor_over_the_top_at_300_°C_per_s": "8.8e+11", "log10_rate_constant_per_s": {"rev-vdW-DF2": [10.4, 10.6, 10.8], "r²SCAN+rVV10": [10.2, 10.5, 10.7], "optB88-vdW": [10.0, 10.3, 10.5], "RPBE": [9.6, 10.0, 10.3], "range": [0.8, 0.6, 0.5], "range_without_RPBE": [0.4, 0.3, 0.3]}}}, "in_rev-vdW-DF2": {"apart": {"Ti(NH2)I4*": "Ti to 1 N and 4 Ti; I to 1 Ti (×3); N to 1 Ti", "Ti(HI)(NH)I3*": "Ti to 1 N and 4 Ti; I to 1 Ti (×3); N to 1 Ti"}, "along_the_path": {"before": {"eV_against_the_top_on_the_structures_mesh": -1.2, "parting_N6–H7_Å": 1.03, "forming_I3–H7_Å": 3.31, "bonded": "Ti to 1 N and 4 Ti; I to 1 Ti (×3); N to 1 Ti"}, "top": {"eV_against_the_top_on_the_structures_mesh": 0.0, "parting_N6–H7_Å": 1.63, "forming_I3–H7_Å": 1.75, "bonded": "Ti to 1 N and 4 Ti; I to 1 Ti (×3); N to 1 Ti"}, "after": {"eV_against_the_top_on_the_structures_mesh": -0.12, "parting_N6–H7_Å": 3.38, "forming_I3–H7_Å": 1.65, "bonded": "Ti to 1 N and 4 Ti; I to 1 Ti (×3); N to 1 Ti"}}, "at_the_top": {"bonds_to_the_slab_Å": {"Ti1–N(s)": [2.03], "Ti1–Ti(s)": [2.83, 3.12, 3.12, 3.27], "I2–Ti(s)": [2.84], "I4–Ti(s)": [2.85], "I5–Ti(s)": [2.87], "N6–Ti(s)": [2.09]}, "own_bonds_Å": {"Ti1–I2": 2.81, "Ti1–I3": 3.33, "Ti1–I4": 2.81, "Ti1–I5": 2.88, "Ti1–N6": 1.86, "I3–H7": 1.75, "N6–H8": 1.02}, "bader_charge_e": -0.92, "bader_charges_e": {"Ti1": 1.64, "I2": -0.51, "I3": -0.18, "I4": -0.51, "I5": -0.56, "N6": -1.26, "H7": 0.09, "H8": 0.37}, "work_function_eV": {"clean": 3.17, "with_it": 4.76}, "d_band_centre_of_the_bonded_atoms_when_clean_eV": 0.79, "largest_move_of_a_slab_atom_Å": 0.21, "wavenumbers_cm-1": "104i 27 27 33 44 60 81 81 97 100 103 111 124 184 223 235 340 343 567 606 662 798 1278 3404", "structure_Å": "Ti1 0.00 0.00 2.17; I2 -0.68 2.66 2.76; I3 0.87 0.18 5.38; I4 0.40 -2.71 2.76; I5 -2.75 -0.55 2.85; N6 1.82 0.36 2.15; H7 1.46 0.30 3.74; H8 2.77 0.53 2.49; Ti(s) -0.69 2.10 -0.03; Ti(s) 1.85 0.37 0.06; Ti(s) -2.39 -0.48 0.00; Ti(s) 0.17 -2.21 -0.03; N(s) -0.25 -0.05 0.16"}}, "notes": ["Past the top further bonds part, to give Ti(NH)I3* + HI*, so the path doesn't end at the equation's products, and any backward rate follows only from detailed balance."], "run_times": ["a search for a fragment's poses with the learned potential PET-MAD (104 atoms): 444 s on 16 vCPUs (AMD EPYC).", "a search for a step's saddles with the learned potential PET-MAD (104 atoms): 3,865 s on 16 vCPUs (Intel Xeon).", "rev-vdW-DF2 search for a saddle and its ends in our DFT code, with the learned potential PET-MAD choosing the steps (104 atoms): 882 s on 16 vCPUs (Intel Xeon).", "rev-vdW-DF2 relaxation of a slab in our DFT code (96 atoms): 72 s on 16 vCPUs (Intel Xeon).", "rev-vdW-DF2 single point on a slab in our DFT code, with a search for lower electronic states, 3 runs (96 to 104 atoms): 53 to 452 s each on 16 vCPUs (AMD EPYC, Intel Xeon).", "r²SCAN+rVV10 single point on a slab in our DFT code, with a search for lower electronic states, 2 runs (96 to 104 atoms): 141 to 233 s each on 16 vCPUs (AMD EPYC, Intel Xeon).", "optB88-vdW single point on a slab in our DFT code, with a search for lower electronic states, 2 runs (96 to 104 atoms): 53 to 85 s each on 16 vCPUs (AMD EPYC, Intel Xeon).", "RPBE single point on a slab in our DFT code, with a search for lower electronic states, 2 runs (96 to 104 atoms): 56 to 125 s each on 16 vCPUs (Intel Xeon).", "searches for saddles and their ends with a learned potential, and not DFT (104 atoms): 32 s on one shared H100.", "rev-vdW-DF2 force constants of an adsorbate by finite differences in our DFT code, 2 runs (104 atoms): 427 to 582 s each on 16 vCPUs (AMD EPYC, Intel Xeon)."]}